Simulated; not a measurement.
{"formula": "Ca3Ni3Al", "space_group": "Cmcm", "property": "optical response and colour of a metal", "method": {"name": "r²SCAN", "program": "dft", "known_error": "In our tests on 21 metals, its reflectance near 633 nm missed the measured one by 4 percentage points in the median, but by 19 to 28 in copper, TiN and AuAl₂, and in an earlier test by 38 in VN."}, "notes": ["The spectrum is that of independent particles, without local fields or spin–orbit coupling. The free electrons' damping isn't calculated, but taken as 0.1 eV. The transitions between bands are smeared by 0.1 eV, and their lifetimes, which would smooth peaks and dips, are left out.", "A reflectance is a flat surface's at normal incidence, and the colour is that of its mirror reflection in daylight. They and ε are means over polarisations. The film is free-standing and has that mean ε, and the sunlight is AM1.5G. The sphere is far smaller than the wavelength, and a value for a range is a mean over photon energy.", "The lowest plasmon is taken as the first energy at which ε₁ rises through zero with an ε₂ under 2, or under 5 if that zero is sharp. The strongest peak of energy loss can lie far higher. Over 8 eV ε₁ often grazes zero, so the plasmon can be many eV wide, and another zero could have counted. Its energy hasn't been tested against measurement."], "structure": {"cell": {"a": 4.081, "b": 10.561, "c": 13.036}, "sites": [["Ca", "4c", 0, 0.0077, 0.25], ["Ca", "8f", 0, 0.2778, 0.6068], ["Ni", "4c", 0, 0.3285, 0.25], ["Ni", "8f", 0, 0.4343, 0.0864], ["Al", "4a", 0, 0, 0]], "relaxed_in": "r²SCAN", "starting_structure": "a calculated one from the Alexandria database"}, "values": {"unscreened_plasma_energy_of_free_electrons_eV": 3.3, "least_unscreened_plasma_energy_over_polarisations_eV": 2.17, "polarisation_of_plasmon_and_onset": "along a", "lowest_plasmon_eV": 11.96, "interband_onset_eV": null, "reflectance_percent": {"450 nm": 53, "550 nm": 52, "633 nm": 55, "650 nm": 56}, "permittivity_at_633_nm": {"ε1": -4.5, "ε2": 13}, "interband_ε2": {"0.5 eV": 79, "0.75 eV": 40, "1 eV": 24, "1.25 eV": 20, "1.5 eV": 17, "2 eV": 13, "3 eV": 9.2, "5 eV": 2.8}, "plasmonic_quality_−ε1/ε2_at_633_nm": 0.33, "colour_CIELAB": {"L*": 78, "a*": 1, "b*": -1, "C*": 1}, "sunlight_absorbed_by_an_opaque_piece_percent": 40, "daylight_through_a_10_nm_film_percent": 33, "width_of_hyperbolic_range_eV": 0.0, "absorption_of_a_small_sphere_in_water_um2_per_um3": {"400 to 700 nm": 22, "700 to 1350 nm": 6.9}, "mean_interband_ε2_from_800_to_2500_nm": 31}, "ground_state": {"method": "r²SCAN", "program": "dft", "energy_above_hull_meV_per_atom": 41, "magnetic_order": "none"}, "notes_on_the_results": {"notes": ["The free electrons' plasma energy is 3.30 eV (4.3 along a, 2.2 along b and 3.1 along c). The plasmon is given for light polarised along a, where the crystal conducts best. That polarisation's ε₁ first rises through zero at 6.31 eV, but with an ε₂ of 2.3 that is too damped to count as a plasmon. With such a loss a zero counts only if its width is under a fifth of its energy, and this one's width is 2.38 eV. The lowest zero that is sharp, or has little loss, is the plasmon at 11.96 eV.", "Up to 8 eV, the mean ε₂ of the transitions between bands has a local peak of 2.9 at 6.9 eV. For light polarised along a, the ε₂ of the transitions between bands is already over 1 at 0.3 eV, the lowest energy that is looked at, so no onset is given. A clear window, in which it stays under 1 just above the plasmon, is looked for only where the plasmon lies under 5 eV.", "At 633 nm, by axis, ε is −6.4 + 15i along a, −1.4 + 12i along b and −5.6 + 13i along c. Depending on the polarisation, it reflects 59% along a, 48% along b and 57% along c, a contrast of 11 points.", "Between 0.5 and 5 eV, a small sphere of it in water absorbs with its most prominent peak at 4.99 eV, where its cross-section for each volume is 150 μm² per μm³ and ε is −2.1 + 2.4i for the polarisation that absorbs most. The sphere's plasmon needs ε₁ near −3.5 and a small ε₂.", "From 2.11 eV to 2.39 eV, ε₁ is negative for one polarisation and positive for another, and that is the widest of several such stretches. But to count as hyperbolic it has to be larger in size than ε₂ in both, and no such range is 0.05 eV wide. Within that stretch it comes nearest at 2.24 eV, where ε is −6.9 + 13i along a, 0.91 + 12i along b and −2.8 + 13i along c."]}, "run_times": {"this_property": ["r²SCAN single point with independent-particle optics (14 atoms, 288 k-points, 141 empty bands, k·p interpolation between the k-points): 64 min on 4 vCPUs (AMD EPYC)."]}}